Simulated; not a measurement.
{"formula": "FeNi6Pd", "space_group": "P4/mmm", "property": "magnetic ground state among collinear orders", "method": {"name": "r²SCAN", "program": "dft", "known_error": "On metals of V to Ni other than oxides and halides in our tests, it told rightly whether a magnet has a net moment or is an antiferromagnet in 82 of 96, made strong magnets' net moments 14% too large on average, and gave moments to 13 of 22 that have no magnetic order. Its competing phases and elements may have used any of our builds. Put on one zero, their energies agreed within 0.13 meV per atom in nine of ten, but about one magnetic run in fifty ended in another state."}, "notes": ["The moments are spins alone, and a site's is that within a sphere whose radius is about 0.4 of its atom's shortest bond.", "A label such as Ni1 counts that element's sites, in the structure's order.", "Moments that are too large can reverse the polarisation's sign, as they do in iron.", "r²SCAN puts the magnetic metals Cr, Fe and Co too low in energy beside many of their compounds, so one that has been made can seem unstable, most of all where that element is among its competing phases.", "In our tests r²SCAN made most magnetic metals' net moments too large, a few by over half. A weak moment can be several times too large, and even a large one may not be real."], "caution": "Some of these results are doubtful; see the notes after them.", "structure": {"cell": {"a": 3.566, "c": 7.092}, "sites": [["Fe", "1a", 0, 0, 0], ["Ni", "1c", 0.5, 0.5, 0], ["Ni", "1d", 0.5, 0.5, 0.5], ["Ni", "4i", 0, 0.5, 0.2398], ["Pd", "1b", 0, 0, 0.5]], "relaxed_in": "r²SCAN", "starting_structure": "a calculated one from the Alexandria database"}, "values": {"magnetic_order": "ferromagnetic", "kind_of_order_is_decided_in_this_method": true, "net_moment_μB_per_formula_unit": 7.51, "magnetisation_T": 0.97, "site_moments_μB": {"Fe": 3.12, "Ni1": 0.81, "Ni2": 0.79, "Ni3": 0.79, "Pd": 0.19}, "spin_polarisation_at_fermi_level_percent": -66, "list_of_orders": [{"order": "parallel spins", "energy_meV_per_magnetic_atom": 0}, {"order": "spins opposed in none of the Fe–Fe pairs at 3.57 Å and half at 7.09 Å", "energy_meV_per_magnetic_atom": 13.2}, {"order": "spins opposed in none of the Fe–Fe pairs at 3.57 Å and all at 7.09 Å", "energy_meV_per_magnetic_atom": 26}, {"order": "spins opposed in half of the Fe–Fe pairs at 3.57 Å and none at 7.09 Å", "energy_meV_per_magnetic_atom": 80}, {"order": "spins opposed in all of the Fe–Fe pairs at 3.57 Å and none at 7.09 Å", "energy_meV_per_magnetic_atom": 93}]}, "ground_state": {"method": "r²SCAN", "program": "dft", "energy_above_hull_meV_per_atom": 36}, "notes_on_the_results": {"notes": ["By their coarse meshes of k-points, the list's energies can be several meV off.", "The polarisation is averaged over about 0.1 eV, and is negative since it favours the minority spin.", "This is the lowest state found from nine collinear starts. The list's distances and energies, per Fe or Ni atom, are from rougher runs with fewer k-points, on the structure relaxed from parallel spins. With the two compared states relaxed and with the full k-points, the best other state of short period (spins opposed in none of the pairs at 3.57 Å and all at 7.09 Å) lies 25 meV per Fe or Ni atom higher. An order that turns over less often, as with two layers up and two down, or unevenly, as with one spin in four, lies closer to parallel spins, at +13.2 meV per Fe or Ni atom in the rougher runs, but isn't counted as the best other state. The list leaves out further states, from +82 up."]}}